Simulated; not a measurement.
{"formula": "TaW7", "space_group": "Im-3m", "property": "shifts of the vibrations at Γ with pressure", "method": {"name": "harmonic modes at Γ, from force constants by perturbation theory in r²SCAN, in cells with 2% less and more volume, with the shape and atoms relaxed", "program": "The DFT code, with our own scripts for the modes and their slopes", "known_error": "In our only test on a metal, Sb, the slope was nearly twice the measured one, while in 14 insulators without moments, half of 62 measured slopes, all under 10 cm⁻¹ per GPa, were met within 0.4."}, "notes": ["A Grüneisen parameter is −d ln ν/d ln V, and a slope is that times the frequency over the bulk modulus, both at zero pressure and 0 K.", "In our tests, two codes' Grüneisen parameters differed by up to 0.15 for lines above 170 cm⁻¹, and mostly by up to 0.4 for those from 90 to 150, and none under 90 was compared. For a line near 90 cm⁻¹ that pressure softens fast, they were −5.9 and −4.4.", "The k-points can move a metal's low modes far: in our tests a denser mesh raised one by half in one metal, and made a large imaginary one real in another.", "The values leave out spin–orbit coupling."], "caution": "Some of these results are doubtful; see the notes after them.", "values": {"highest_mode_slope_cm-1_per_GPa": 1.4, "highest_mode_gruneisen_parameter": 1.93, "least_gruneisen_parameter_of_modes_from_50_cm-1": 0.9, "modes": [{"frequency_cm-1": 146, "symmetry": "Eu", "allowed_in": "neither Raman nor infrared", "gruneisen_parameter": 2.1, "slope_cm-1_per_GPa": 1.0, "kinetic_energy_and_motion": "W 100%"}, {"frequency_cm-1": 149, "symmetry": "T1u", "allowed_in": "infrared", "gruneisen_parameter": 1.6, "slope_cm-1_per_GPa": 0.7, "kinetic_energy_and_motion": "W 60%, Ta 40%"}, {"frequency_cm-1": 153, "symmetry": "T2u", "allowed_in": "neither Raman nor infrared", "gruneisen_parameter": 0.9, "slope_cm-1_per_GPa": 0.5, "kinetic_energy_and_motion": "W 100%"}, {"frequency_cm-1": 157, "symmetry": "T1u", "allowed_in": "infrared", "gruneisen_parameter": 1.4, "slope_cm-1_per_GPa": 0.7, "kinetic_energy_and_motion": "W 99%"}, {"frequency_cm-1": 176, "symmetry": "A2u", "allowed_in": "neither Raman nor infrared", "gruneisen_parameter": 1.53, "slope_cm-1_per_GPa": 0.9, "kinetic_energy_and_motion": "W 100%"}, {"frequency_cm-1": 201, "symmetry": "T1u", "allowed_in": "infrared", "gruneisen_parameter": 1.78, "slope_cm-1_per_GPa": 1.1, "kinetic_energy_and_motion": "W 95%"}, {"frequency_cm-1": 218, "symmetry": "T2u", "allowed_in": "neither Raman nor infrared", "gruneisen_parameter": 2.21, "slope_cm-1_per_GPa": 1.6, "kinetic_energy_and_motion": "W 100%"}, {"frequency_cm-1": 230, "symmetry": "T1u", "allowed_in": "infrared", "gruneisen_parameter": 1.93, "slope_cm-1_per_GPa": 1.4, "kinetic_energy_and_motion": "W 59%, Ta 41%"}], "bulk_modulus_GPa": 310}, "structure": {"cell": {"a": 6.361}, "sites": [["Ta", "2a", 0, 0, 0], ["W", "6b", 0, 0.5, 0.5], ["W", "8c", 0.25, 0.25, 0.25]], "relaxed_in": "r²SCAN", "starting_structure": "an ordered model of a disordered alloy, made by putting other elements into a structure from the Materials Project or the Crystallography Open Database and relaxing it with the learned potential PET-OMat"}, "ground_state": {"method": "r²SCAN", "program": "dft", "energy_above_hull_meV_per_atom": 2, "magnetic_order": "none"}, "notes_on_the_results": {"notes": ["If it's really a metal, free electrons largely hide the infrared lines.", "A separate calculation of its harmonic spectrum, by frozen waves, found no imaginary mode at its own wavevectors."]}, "run_times": {"this_property": ["r²SCAN relaxation in a fixed cell, 3 runs (8 atoms, 9×9×9 k-mesh, 1 step): 9 to 10 s each on 4 vCPUs (AMD EPYC), summing to 29 s.", "r²SCAN DFPT Γ-point phonons with their ground state, 3 runs (8 atoms, 9×9×9 k-mesh): 2.8 to 6.7 min each on 16 vCPUs, summing to 13 min.", "Together these used 3.6 vCPU-hours."]}}